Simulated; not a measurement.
{"formula": "NiPt8Au2", "space_group": "C2/m", "property": "band gap", "method": {"name": "HSE06, without phonons or spin–orbit coupling", "program": "dft", "known_error": "In our tests HSE06 closed several narrow gaps, of up to 0.3 eV, and an optical one of 0.75 eV. A zero can also be false where the real crystal has a lower symmetry."}, "notes": ["The remaining notes are on the crystal's structure and ground state.", "r²SCAN can give a metal moments that are too large, or that the real one lacks, and can choose the wrong order."], "structure": {"cell": {"a": 14.354, "b": 3.905, "c": 6.262, "beta": 105.35}, "sites": [["Ni", "2a", 0, 0, 0], ["Pt", "4i", 0.0858, 0, 0.4332], ["Pt", "4i", 0.1787, 0, 0.9114], ["Pt", "4i", 0.3722, 0, 0.8334], ["Pt", "4i", 0.4543, 0, 0.2752], ["Au", "4i", 0.2743, 0, 0.3644]], "relaxed_in": "r²SCAN", "starting_structure": "a calculated one from the Alexandria database"}, "values": {"band_gap_eV": 0.0}, "ground_state": {"method": "r²SCAN", "program": "dft", "energy_above_hull_meV_per_atom": 40, "band_gap_eV": 0.0, "band_gap_with_spin_orbit_eV": 0.0, "magnetic_order": "ferromagnetic"}, "notes_on_the_results": {"notes": ["Neither spin has a gap at the Fermi level in HSE06."]}, "run_times": {"this_property": ["HSE06 single point with band energies (11 atoms, 135 k-points, bands at 16 k-points, spin-polarised): 4.3 min on 16 vCPUs (Intel Xeon).", "HSE06 single point (11 atoms, 135 k-points, spin-polarised): 2.8 min on 16 vCPUs (Intel Xeon).", "Together these used 1.9 vCPU-hours."]}}